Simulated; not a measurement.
{"film": "amorphous Ga₂O₃", "guest": "Be", "charge": "+2", "method": "Plane-wave PAW DFT in our DFT code, at Γ, in fixed periodic cells with one added atom of the guest. Many starts were proposed by a learned potential, and r²SCAN found every structure here, with a cutoff of 330 eV, coarse grids and a held total spin. Energies are single points at those structures, with a free spin and the program's search for lower electronic states, in r²SCAN, r²SCAN+rVV10 and PBEsol at 570 eV, and in HSE06 and DD-PBE0 at 510 eV. (The cutoffs are smooth, and the program's warnings quote their upper ends, 10% higher.) Another method may prefer another site, spin or path than r²SCAN's. DD-PBE0 is PBE0 with 1/ε∞ of exact exchange, here 0.29. A full shell with a wide gap was tested for a magnetic state only in r²SCAN. There is no spin–orbit coupling, and no thermal or zero-point term. A cell's highest filled and lowest empty Kohn–Sham levels are given where they lie at the guest, shifted for its images, which can put them outside the gap.", "cells": "The film is modelled by 6 periodic cells, with no surface, which were chosen from 8 for a low energy and a wide gap. First the learned potential PET-MAD-S 1.6 quenched them from the melt at a median rate of about 50 K/ps, with springs to keep hot anions from pairing. r²SCAN, in an earlier build of our DFT code, then aged each by keeping whichever of over 100 local disturbances lowered it, and r²SCAN+rVV10 relaxed it to zero stress. This record uses 2 of them.", "check_against_measurements": "This film and charge haven't been checked. In the method's main check, which it missed, singly charged ions' barriers in SiO₂ and As₂Se₃ were about a quarter too low. Six looser comparisons were from 56% too low to 31% too high, and four disputed or doubtful measurements were missed by factors of 2 to 9.", "known_errors": "Cells' barriers scatter by a median 21% of their mean. A missed chain leaves a barrier too high, and a missed site too low. Searched twice as hard from another seed, 11 barriers under 2.8 eV moved by a mean of 7% (37% at worst). Higher ones are usually too high: 11 moved by a mean of 12% (39% at worst), mostly downwards. The RPA, at r²SCAN's structures, differed from 113 full shells' barriers by a mean of 4%, and VASP's r²SCAN from 14 barriers by 1%. In cells four times as large, 9 barriers at charge +1 moved by a mean of 1.4%, and 3 other saddles weren't found again. Real films have rarer and deeper traps, and other defects, than a few small cells do.", "film_alone": {"atoms_in_a_cell": {"Ga": 42, "O": 63}, "density_g_per_cm3": 5.33, "r²SCAN_permittivity_at_Γ_as_a_median_of_three_cells": {"static": 11.27, "optical": 3.47}, "gap_at_Γ_eV": {"r²SCAN": 2.6, "r²SCAN+rVV10": 2.55, "PBEsol": 1.95, "HSE06": 3.78, "DD-PBE0": 4.93}}, "definitions": "A cell's barrier is the highest top on the lowest chain of hops found that takes the guest from its lowest site to a site at least 10 Å away, and counts from the lowest site. The search, in r²SCAN, pulled the guest from the low sites in many directions, ran elastic bands between some of them, converged the saddles that mattered, and relaxed to both sides of each. The other methods were run only at the first site and r²SCAN's one or two highest tops, so they can miss their own highest. It's that atom's own barrier, with no field and no other defect. The charge is the whole cell's, and the barrier has no correction for its images. The film's strain energy is that of its atoms as they stand, with the guest taken away, over the untouched film. Its lasting change compares the last site with the first, each emptied and relaxed. Two of the film's atoms count as bonded up to 0.33 Å over their covalent radii's sum, unless both are Si, Ge, B or P and they share two or more N, O or C neighbours. A bond is listed as broken or made only if their distance also changes by over 0.5 Å, and a metal's contacts with metals, Si or Ge aren't listed.", "this_charge's_mean_energy_over_the_stablest_at_mid-gap_eV": {"r²SCAN": 0.0, "HSE06": 0.0}, "mean_barrier_eV": {"r²SCAN": 2.43, "r²SCAN+rVV10": 2.42, "PBEsol": 2.21, "HSE06": 2.44, "DD-PBE0": 2.45}, "methods_spread_percent_of_r²SCAN's": 10, "methods_agree_on_the_cells'_order": true, "rates": {"about": "log₁₀ of the rate a second of such a move, from each method's mean barrier, with an assumed prefactor of 10¹³ a second, no field, and the film and the charge unchanged. An error of 0.2 eV is 1.5 powers of ten at 400 °C.", "100 °C": {"r²SCAN": -19.8, "r²SCAN+rVV10": -19.7, "PBEsol": -16.8, "HSE06": -20.0, "DD-PBE0": -20.1, "r²SCAN's_slowest_and_fastest_cells": [-21.0, -18.7]}, "400 °C": {"r²SCAN": -5.2, "r²SCAN+rVV10": -5.1, "PBEsol": -3.5, "HSE06": -5.3, "DD-PBE0": -5.3, "r²SCAN's_slowest_and_fastest_cells": [-5.9, -4.5]}}, "by_cell": {"cell 1": {"search": "8 paths that a learned potential proposed, 269 pulls and 11 bands met 163 sites and 43 converged saddles, in 10,069 force calls, of which the last 3,958 gained little or nothing.", "barrier_eV": {"r²SCAN": 2.52, "r²SCAN+rVV10": 2.5, "PBEsol": 2.32, "HSE06": 2.59, "DD-PBE0": 2.63}, "r²SCAN": {"lowest_site": {"film's_bonds_changed": {"broken": {"Ga–O": 3}, "made": {"Ga–O": 2}}, "neighbours_Å": "O 1.58, O 1.58, O 1.64", "guest's_Bader_charge_e": 1.76, "cell's_moment_μB": 0, "film's_strain_energy_eV": 3.54, "atoms_within_3.6_Å_of_the_guest_xyz": "O -0.40 0.10 -1.52; O 1.27 0.76 0.57; O -0.33 -1.20 1.08; Ga 1.44 -0.72 1.88; O -1.00 1.61 1.87; Ga 0.86 2.13 1.79; Ga 1.06 -0.19 -2.83; O -1.47 -2.48 -1.00; Ga -1.98 -0.26 -2.45; Ga -0.48 -3.08 0.59; O 2.51 -1.84 0.83; O 1.00 0.62 3.16; O 1.14 -2.10 -2.63"}, "highest_top": {"distance_from_the_lowest_site_Å": 4.2, "film's_bonds_changed_since_then": {"broken": {"Ga–O": 2}, "made": {"Ga–O": 4}}, "neighbours_Å": "O 1.51, O 1.55", "guest's_Bader_charge_e": 1.77, "cell's_moment_μB": 0, "film's_strain_energy_eV": 3.28, "atoms_within_3.6_Å_of_the_guest_xyz": "O 1.49 -0.06 0.25; O -1.02 -0.94 -0.70; O -1.83 1.53 -0.67; O 0.93 0.65 -2.26; Ga -0.10 -0.96 -2.38; Ga -2.71 -0.02 -0.24; O -1.26 -1.65 1.93; Ga 2.49 0.43 -1.31; Ga 2.13 -2.16 -0.13; O 0.78 -2.78 1.03; O 1.46 -1.94 -1.93; Ga -1.10 -2.97 0.60; O 1.19 -0.38 2.97; O -2.89 0.41 1.59; Ga 0.48 -2.07 2.77; Ga 2.87 0.13 2.07"}, "hops": [{"top_eV": 2.52, "neighbours_at_the_top_Å": "O 1.51, O 1.55", "next_site_eV": 1.38, "neighbours_there_Å": "O 1.58, O 1.64, O 1.70, O 1.85", "guest_moves_Å": 5.3, "film's_largest_move_Å": 0.9, "lesser_sites_passed": 10}, {"top_eV": 2.38, "neighbours_at_the_top_Å": "O 1.48, O 1.52", "next_site_eV": 0.41, "neighbours_there_Å": "O 1.53, O 1.57, O 1.60", "guest_moves_Å": 2.4, "film's_largest_move_Å": 1.9, "lesser_sites_passed": 2}, {"top_eV": 1.9, "neighbours_at_the_top_Å": "O 1.57, O 1.63, O 1.67, O 1.86", "next_site_eV": 1.08, "neighbours_there_Å": "O 1.61, O 1.61, O 1.64, O 1.85", "guest_moves_Å": 2.4, "film's_largest_move_Å": 1.8, "lesser_sites_passed": 2}, {"top_eV": 1.9, "neighbours_at_the_top_Å": "O 1.59, O 1.68, O 1.93, O 1.97", "next_site_eV": 0.85, "neighbours_there_Å": "O 1.64, O 1.67, O 1.69, O 1.77", "guest_moves_Å": 1.9, "film's_largest_move_Å": 1.0, "lesser_sites_passed": 2}, {"top_eV": 2.14, "neighbours_at_the_top_Å": "O 1.59, O 1.62, O 1.67, O 1.68", "next_site_eV": 1.18, "neighbours_there_Å": "O 1.60, O 1.61, O 1.69, O 1.76", "guest_moves_Å": 1.6, "film's_largest_move_Å": 0.8, "lesser_sites_passed": 5}, {"top_eV": 2.46, "neighbours_at_the_top_Å": "O 1.53, O 1.59, O 1.61", "next_site_eV": 1.63, "neighbours_there_Å": "O 1.56, O 1.61, O 1.67, O 1.71, Ga 2.26", "guest_moves_Å": 4.1, "film's_largest_move_Å": 0.8, "lesser_sites_passed": 5}], "film's_bonds_changed_at_the_end": {"broken": {"Ga–O": 7}, "made": {"Ga–O": 7}}, "lasting_change_in_the_film_eV": -0.14}}, "cell 2": {"search": "10 paths that a learned potential proposed, 489 pulls and 21 bands met 252 sites and 69 converged saddles, in 18,855 force calls, of which the last 4,223 gained little or nothing. It had gone on from a lower site that was found after it first ended.", "barrier_eV": {"r²SCAN": 2.34, "r²SCAN+rVV10": 2.35, "PBEsol": 2.1, "HSE06": 2.3, "DD-PBE0": 2.27}, "r²SCAN": {"lowest_site": {"film's_bonds_changed": {"broken": {"Ga–O": 11}, "made": {"Ga–O": 9}}, "neighbours_Å": "O 1.57, O 1.62, O 1.64, O 1.68", "guest's_Bader_charge_e": 1.76, "cell's_moment_μB": 0, "film's_strain_energy_eV": 4.31, "atoms_within_3.6_Å_of_the_guest_xyz": "O 1.16 1.02 0.29; O -1.12 -0.10 1.16; O -0.44 0.34 -1.54; O 0.43 -1.62 0.01; Ga -1.23 -1.96 0.84; Ga 2.70 0.20 0.78; Ga 1.04 0.41 -2.66; Ga 0.84 2.78 0.05; Ga -2.16 0.56 -2.11; Ga 0.77 -2.66 -1.52; Ga -1.79 0.98 2.50; O 3.24 -0.32 -0.88; O -2.86 -1.15 -1.68; O 1.73 -1.36 -2.76; O 2.79 -1.31 1.79"}, "highest_top": {"distance_from_the_lowest_site_Å": 6.2, "film's_bonds_changed_since_then": {"broken": {"Ga–O": 8}, "made": {"Ga–O": 10}}, "neighbours_Å": "O 1.64, O 1.65, O 1.77, O 2.02, O 2.21", "guest's_Bader_charge_e": 1.78, "cell's_moment_μB": 0, "highest_filled_level": {"over_the_film's_valence_edge_eV": -0.43, "share_on_the_guest": 0.0}, "film's_strain_energy_eV": 4.24, "atoms_within_3.6_Å_of_the_guest_xyz": "O 1.36 -0.77 -0.53; O 0.57 1.48 0.47; O -1.69 -0.02 0.55; O -0.66 0.92 -1.67; O 0.49 -0.52 2.10; Ga 2.25 0.87 -0.01; Ga -1.74 1.65 -0.40; Ga -1.13 0.05 2.48; Ga 2.34 -2.18 0.18; Ga 0.19 3.08 1.35; O 0.33 -3.15 1.40; O -1.57 3.04 0.74; Ga -3.20 -1.24 0.73; O 3.13 0.59 1.55; Ga 2.12 -0.38 2.86; Ga -1.37 0.54 -3.28"}, "hops": [{"top_eV": 0.75, "neighbours_at_the_top_Å": "O 1.54, O 1.56, O 1.57", "next_site_eV": 0.21, "neighbours_there_Å": "O 1.51, O 1.52, O 1.53", "guest_moves_Å": 0.3, "film's_largest_move_Å": 1.5, "lesser_sites_passed": 1}, {"top_eV": 1.72, "neighbours_at_the_top_Å": "O 1.57, O 1.58, O 1.60, O 2.14", "next_site_eV": 1.04, "neighbours_there_Å": "O 1.63, O 1.67, O 1.69, O 1.73", "guest_moves_Å": 1.0, "film's_largest_move_Å": 1.5, "lesser_sites_passed": 1}, {"top_eV": 2.12, "neighbours_at_the_top_Å": "O 1.59, O 1.65, O 1.76, O 2.02", "next_site_eV": 1.05, "neighbours_there_Å": "O 1.57, O 1.70, O 1.74, O 1.79", "guest_moves_Å": 3.2, "film's_largest_move_Å": 1.1, "lesser_sites_passed": 1}, {"top_eV": 2.34, "neighbours_at_the_top_Å": "O 1.64, O 1.65, O 1.77, O 2.02, O 2.21", "next_site_eV": 0.23, "neighbours_there_Å": "O 1.59, O 1.61, O 1.65, O 1.66", "guest_moves_Å": 4.4, "film's_largest_move_Å": 1.5, "lesser_sites_passed": 7}, {"top_eV": 1.71, "neighbours_at_the_top_Å": "O 1.43, O 1.49", "next_site_eV": 0.12, "neighbours_there_Å": "O 1.50, O 1.55, O 1.57", "guest_moves_Å": 1.9, "film's_largest_move_Å": 1.2, "lesser_sites_passed": 1}, {"top_eV": 1.72, "neighbours_at_the_top_Å": "O 1.54, O 1.57, O 1.63", "next_site_eV": 0.96, "neighbours_there_Å": "O 1.49, O 1.55, O 1.61", "guest_moves_Å": 3.1, "film's_largest_move_Å": 1.3, "lesser_sites_passed": 3}], "film's_bonds_changed_at_the_end": {"broken": {"Ga–O": 6}, "made": {"Ga–O": 8}}, "lasting_change_in_the_film_eV": 0.57}}}, "doubts": ["Some of these results are doubtful; see the notes after them."], "notes_on_the_results": {"doubts": ["In cell 2 the guest leaves the film damaged, so a lower way probably exists, which may be a collective one."]}, "run_times": ["further relaxations at one charge, in r²SCAN at the searches' cutoff, in our DFT code, 2 runs (106 atoms): 51 to 57 s each on one H100.", "a stretch of the search for hops, in r²SCAN at the searches' cutoff, in our DFT code, 6 runs (106 atoms): 287 to 697 s each on one H100.", "searches for saddles and their ends with a learned potential, and not DFT, 6 runs (106 atoms): 192 to 449 s each on one shared H100.", "saddles from proposed paths, in r²SCAN at the searches' cutoff, in our DFT code, 3 runs (106 atoms): 75 to 94 s each on one H100.", "bands that could complete a lower chain, in r²SCAN at the searches' cutoff, in our DFT code, 2 runs (106 atoms): 30 to 41 s each on one H100.", "single points in r²SCAN, with the search for lower states, in our DFT code, 9 runs (105 to 106 atoms): 90 to 381 s each on 8 vCPUs (AMD EPYC 9755).", "single points in r²SCAN, then r²SCAN+rVV10, then PBEsol, with the search for lower states, in our DFT code, 5 runs (106 atoms): 78 to 123 s each on 8 vCPUs (AMD EPYC 9755).", "single points in HSE06, then DD-PBE0, with the search for lower states, in our DFT code, 5 runs (106 atoms): 16 to 21 s each on one H100.", "relaxations of the film with the guest taken out, in r²SCAN at the searches' cutoff, in our DFT code, 3 runs (105 atoms): 340 to 545 s each on 4 vCPUs (AMD EPYC 9755)."]}